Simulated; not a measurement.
{"formula": "Hf10VSnSb4", "space_group": "I422", "property": "Mössbauer parameters", "of": {"nucleus": "119Sn"}, "method": {"name": "r²SCAN", "program": "dft", "known_error": "In our tests its isomer shifts missed 27 measured ones by 0.12 mm/s on average, and its splittings were typically a quarter off, and too large for tin(II)."}, "notes": ["The parameters are for atoms at rest. Velocities are for the γ ray of 23.87 keV. The splitting has the sign of eQVzz, for the excited level's tabulated quadrupole moment Q of −132 mb (Stone, IAEA, INDC(NDS)-0833, 2021).", "The hyperfine field rests on the calculated magnetic order, leaves out its orbital and dipolar parts, and isn't given as a value. At Sb in Pd₂MnSb it was 15% too large (Phys. Rev. C 13, OSTI 7362589).", "The isomer shift is against CaSnO₃ or SnO₂, from the density at the nucleus by a straight line that is fitted to the measured shifts of 27 sites. How well it ranks similar crystals hasn't been tested.", "Spin–orbit coupling is left out, which can move the gradients at and beside Hf, Sn and Sb. In our tests it moved some heavy elements' by next to nothing, and Bi's in Bi₂Se₃ by over half.", "The gradients are those of the magnetic state, whose order, uneven filling of the orbitals or slight distortion can give a site a gradient or an asymmetry that the structure's symmetry forbids.", "The remaining notes are on the crystal's structure and ground state.", "r²SCAN can give a metal moments that are too large, or that the real one lacks, and can choose the wrong order."], "values": {"sites": {"Sn": {"isomer_shift_mm_per_s": 1.5, "quadrupole_splitting_mm_per_s": 0.45, "Vzz_1e21_V_per_m2": -5.38, "asymmetry": 0.01, "Vzz_axis": "along c (towards a neighbouring V)", "contact_hyperfine_field_T": null}}}, "structure": {"cell": {"a": 11.02, "c": 5.594}, "sites": [["Hf", "4c", 0, 0.5, 0], ["Hf", "16k", 0.0762, 0.2177, 0.2359], ["V", "2a", 0, 0, 0], ["Sn", "2b", 0, 0, 0.5], ["Sb", "8j", 0.1636, 0.6636, 0.25]], "relaxed_in": "r²SCAN", "starting_structure": "a calculated one, made by putting other elements into a structure from the Materials Project or the Crystallography Open Database and relaxing it with the learned potential PET-OMat"}, "ground_state": {"method": "r²SCAN", "program": "dft", "energy_above_hull_meV_per_atom": 3, "magnetic_order": "antiferromagnetic"}, "notes_on_the_results": {"notes": ["At Sn the calculation gives a contact hyperfine field of zero.", "By Löwdin's projections, Sn's valence shell holds 1.24 s and 3.27 p electrons, of which the p orbital along the axis of Vzz holds 1.11 electrons, and the two across it 1.08 each on average. These counts move charge from anions to cations, so they compare only between sites with like neighbours, and to about 0.03 electron. In our tests an imbalance of under 0.2 electron followed the gradient poorly. In a few test crystals an s electron was worth about +3.6 mm/s of shift, and a p electron −0.4."]}, "run_times": {"this_property": ["r²SCAN single point with electric field gradients, 2 runs (32 atoms, spin-polarised): 8.9 min (98 k-points) and 19 min (192 k-points) on 16 vCPUs (Intel Xeon).", "r²SCAN single point (32 atoms, 144 k-points, spin-polarised): 17 min on 16 vCPUs (Intel Xeon).", "Together these used 12 vCPU-hours."]}}